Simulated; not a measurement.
{"reaction": "Ga(NEt2)3 → Ga(NHEt)(NEt2)2 + C2H4", "what": "Loss of an alkene from NEt2 in tris(diethylamido)gallium, in the gas", "ligands": {"NEt2": "diethylamido", "NHEt": "ethylamido"}, "about": "Each species is calculated as one uncharged molecule in vacuum, in its lowest form found, whatever its form in a real solid, liquid or vapour. Molecules are chosen to fill series, and some have never been made.", "series": ["Loss of an alkene from NEt2 in M(NEt2)3, in the gas", "Loss of an alkene from X in GaX3, in the gas", "Loss of an alkene from NEt2 in Ga(NEt2)Z2, in the gas"], "method": {"program": "The DFT code, in Gaussian basis sets, with all electrons and scalar relativity (X2C).", "structures": "Shapes, conformers and spins were searched with the learned potential OrbMol-v2. The lowest few of each spin were then relaxed in PBE0-D3(BJ), which also gave the harmonic vibrations. That used x2c-TZVPPall on C and H, and the energies' basis on other atoms.", "energies": "Single points on those structures, each with a search for lower electronic states, in x2c-TZVPPall (quadruple zeta from K on) with added diffuse functions, and with no counterpoise correction. Open shells are unrestricted, and so is a singlet where that lowers it. Each species has the spin that is lowest in ωB97M-V, which is the main method. ωB97M(2) is a double hybrid.", "CCSD(T)": "On restricted Hartree–Fock orbitals, in x2c-TZVPPall, plus MP2's change on going to x2c-QZVPPall with added diffuse functions. Hf to Hg instead have cc-pwCVTZ-PP and cc-pwCVQZ-PP, with core potentials. The valence is correlated, with any shells just under it, and the rest is frozen. It isn't extrapolated to a complete basis.", "thermal_terms": "An ideal gas at 1 bar, of rigid rotors with PBE0-D3(BJ)'s unscaled harmonic vibrations. The entropy of modes under about 100 cm⁻¹ is damped by Grimme's formula. Only one conformer counts, so entropies and free energies of floppy molecules are rough. All the methods share these terms, and the spin–orbit shift.", "charges_and_bond_orders": "Intrinsic charges and spin populations come from the DFT code's own form of intrinsic atomic orbitals, and bond orders are Wiberg–Mayer indices in similar orbitals.", "spin_orbit_coupling": "Only degenerate radicals' first-order lowering is counted, from their PBE0 orbitals, or for a free atom from the DFT code's built-in PBE atom."}, "check_against_measurements": "This kind of step is unchecked, as the check had no such case. On 16 measured enthalpies of reductive elimination (of H2, CH4, SiH4 or a halogen, mostly from groups 13 and 14), ωB97M-V is off by a mean of 11 kJ/mol (3.7%), and passes the marks that were set beforehand.", "check_of_the_search": "Of 139 random reactions that were searched again, with 2.5 times the effort and other random starts, 0 of 263 species and 2 of 32 saddles came out over 4 kJ/mol lower. The largest fall in a barrier was 41 kJ/mol (13%). The reaction enthalpies moved by a mean of 0.1 kJ/mol (0.04%). That leaves out 1 whose repeat hadn't ended.", "products_less_reactants": {"enthalpy_at_298_K_kJ_per_mol": {"ωB97M-V": 75.5, "PBE0-D3(BJ)": 88.2, "r²SCAN-D4": 80.0, "ωB97M(2)": 77.2, "CCSD(T)": 71.6}, "agreement": "The 5 values agree on its sign. They span 17 kJ/mol, or 22% of ωB97M-V's.", "its_parts_kJ_per_mol": {"ωB97M-V electronic energy": 85.7, "spin–orbit shift": 0.0, "PBE0-D3(BJ) zero-point energy": -13.5, "heating to 298 K": 3.3}, "PBE0-D3(BJ)_entropy_at_298_K_J_per_mol_K": 171, "ωB97M-V_Gibbs_energy_at_1_bar_kJ_per_mol": {"298 K": 25, "500 K": -11, "700 K": -46}, "D3(BJ)_dispersion's_part_of_PBE0's_value_kJ_per_mol": 18.1}, "barrier": {"path": "One step, in the reactant's spin, in which a hydrogen moves from the alkyl group's second carbon to the ligand's donor atom, whose bond to that group breaks. No other mechanism was searched, and one may be faster.", "search": "It's the lowest found in 48 tries with the learned potential OrbMol-v2, refined in PBE0-D3(BJ). Only the potential's own saddle, which lies close by, was followed downhill to both sides.", "check_against_measurements": "This kind of step is unchecked, as the check had no such case. A check on 9 measured activation energies (of β-hydride elimination from alkyls of B, Al and Ga, and of the decay of SiH4, Si2H6 and GeH4) missed its marks, as only 5 gave a saddle in PBE0. With ωB97M-V added for such saddles, 9 of the same cases give one, and ωB97M-V is off by a mean of 10 kJ/mol (6.3%), and most on Si2H6, whose saddle lies under its products. Its changes between like molecules are 83% off, and too few are clear for a verdict.", "from_the_separate_reactants_to_the_saddle_without_tunnelling": {"enthalpy_at_298_K_kJ_per_mol": {"ωB97M-V": 268.0, "PBE0-D3(BJ)": 260.8, "r²SCAN-D4": 254.9, "ωB97M(2)": 268.9, "CCSD(T)": 267.4}, "agreement": "The 5 values agree on its sign. They span 14 kJ/mol, or 5% of ωB97M-V's.", "its_parts_kJ_per_mol": {"ωB97M-V electronic energy": 283.2, "spin–orbit shift": 0.0, "PBE0-D3(BJ) zero-point energy": -14.8, "heating to 298 K": -0.4}, "PBE0-D3(BJ)_entropy_at_298_K_J_per_mol_K": -3, "ωB97M-V_Gibbs_energy_at_1_bar_kJ_per_mol": {"298 K": 269, "500 K": 269, "700 K": 269}, "D3(BJ)_dispersion's_part_of_PBE0's_value_kJ_per_mol": -1.6}, "saddle_in_PBE0-D3(BJ)": {"imaginary_wavenumber_cm⁻¹": 896, "breaking": [{"bond": "C–H", "length_Å": 1.721, "order": 0.28}, {"bond": "N–C", "length_Å": 1.557, "order": 0.86}], "forming": [{"bond": "N–H", "length_Å": 1.137, "order": 0.57}], "moving_hydrogen's_intrinsic_charge_e": 0.28, "centre's_intrinsic_charge_e": 0.9, "atoms_Å": "Ga 0.000 0.000 0.000; C -1.339 1.634 2.383; C -2.087 1.690 1.068; N -1.692 0.641 0.155; C -2.684 0.310 -0.849; C -2.872 1.375 -1.919; H -1.510 0.677 2.882; H -1.670 2.433 3.049; H -0.263 1.753 2.240; H -3.161 1.572 1.265; H -1.975 2.694 0.630; H -2.404 -0.627 -1.337; H -3.644 0.124 -0.347; H -3.639 1.070 -2.634; H -1.941 1.533 -2.469; H -3.178 2.329 -1.486; C 1.087 2.970 -0.343; C 1.876 2.110 0.620; N 1.614 0.698 0.449; C 2.661 -0.175 0.936; C 2.790 -0.218 2.452; H 1.318 4.026 -0.195; H 1.324 2.706 -1.376; H 0.010 2.849 -0.202; H 1.689 2.452 1.650; H 2.948 2.271 0.445; H 2.476 -1.187 0.564; H 3.618 0.140 0.499; H 1.862 -0.569 2.909; H 3.013 0.769 2.862; H 3.595 -0.892 2.753; C 0.609 -2.252 -3.104; C 1.244 -2.082 -1.769; N 0.014 -1.691 -0.899; C -0.557 -2.817 -0.141; C 0.225 -3.187 1.101; H -0.497 -1.684 -1.914; H 0.572 -3.276 -3.471; H 0.977 -1.573 -3.872; H 1.691 -2.971 -1.315; H 1.961 -1.261 -1.694; H -1.582 -2.553 0.131; H -0.615 -3.665 -0.832; H -0.232 -4.048 1.594; H 1.258 -3.446 0.864; H 0.244 -2.364 1.822"}}, "rates": {"method": "Transition-state theory for this one path, with no tunnelling or recrossing. It's capped where the step or its reverse would outrun the collisions of hard spheres 5 Å across. It's the forward rate alone, in the high-pressure limit, so a small molecule at a reactor's pressure can be far slower, and a surface far faster. The rates aren't checked against measurements, and an error of 10 kJ/mol changes one 8-fold at 300 °C. The methods share their entropies, whose error can be tenfold too, and isn't in the spread.", "200 °C": {"log10_of_the_rate_per_s": {"ωB97M-V": -16.7, "PBE0-D3(BJ)": -15.9, "r²SCAN-D4": -15.3, "ωB97M(2)": -16.8, "CCSD(T)": -16.6}, "spread_across_methods_in_powers_of_ten": 1.5, "in_ωB97M-V": {"set_by": "the saddle", "ΔH_kJ_per_mol": 268, "log10_of_the_prefactor_of_exp(−ΔH/RT)_per_s": 12.9}}, "300 °C": {"log10_of_the_rate_per_s": {"ωB97M-V": -11.5, "PBE0-D3(BJ)": -10.8, "r²SCAN-D4": -10.3, "ωB97M(2)": -11.5, "CCSD(T)": -11.4}, "spread_across_methods_in_powers_of_ten": 1.3, "in_ωB97M-V": {"set_by": "the saddle", "ΔH_kJ_per_mol": 268, "log10_of_the_prefactor_of_exp(−ΔH/RT)_per_s": 13.0}}, "400 °C": {"log10_of_the_rate_per_s": {"ωB97M-V": -7.7, "PBE0-D3(BJ)": -7.2, "r²SCAN-D4": -6.7, "ωB97M(2)": -7.8, "CCSD(T)": -7.7}, "spread_across_methods_in_powers_of_ten": 1.1, "in_ωB97M-V": {"set_by": "the saddle", "ΔH_kJ_per_mol": 268, "log10_of_the_prefactor_of_exp(−ΔH/RT)_per_s": 13.1}}}, "species": [{"species": "Ga(NEt2)3", "name": "tris(diethylamido)gallium", "formula": "C12H30GaN3", "spin": "singlet", "starts_relaxed": {"by the learned potential": 48, "by DFT, until clearly higher": 2}, "in_PBE0-D3(BJ)": {"bonds_to_the_centre": [{"ligand": "NEt2", "count": 3, "distances_Å": {"Ga–N": 1.827}, "bond_order": 0.91, "relaxed_force_constant_N_per_m": 324, "ligand's_intrinsic_charge_e": -0.29}], "angles_degrees": {"N–Ga–N": [115, 121, 125]}, "centre's_charge_e": {"intrinsic": 0.87, "Bader": 1.65}, "dipole_moment_D": 0.36, "highest_filled_level_eV": -5.63, "orbital_gap_eV": 5.41, "zero_point_energy_kJ_per_mol": 1093.7, "entropy_at_298_K_J_per_mol_K": 658, "strongest_harmonic_infrared_bands_[cm⁻¹,km/mol]": [[1217, 198], [2950, 243], [2975, 225], [3114, 161], [3123, 208]], "atoms_Å": "Ga 0.000 0.000 0.000; C -2.779 -0.200 -1.679; C -2.862 0.324 -0.259; N -1.601 0.856 0.207; C -1.704 1.943 1.153; C -2.203 1.537 2.533; H -2.492 0.599 -2.365; H -3.740 -0.607 -2.002; H -2.038 -0.998 -1.762; H -3.603 1.134 -0.224; H -3.261 -0.469 0.394; H -0.721 2.412 1.258; H -2.371 2.716 0.745; H -2.277 2.404 3.194; H -1.522 0.815 2.991; H -3.192 1.076 2.477; C 0.870 2.823 -1.327; C 1.704 2.350 -0.154; N 1.571 0.933 0.094; C 2.693 0.333 0.779; C 2.855 0.772 2.229; H 1.004 3.894 -1.490; H 1.162 2.297 -2.239; H -0.193 2.640 -1.158; H 1.458 2.961 0.730; H 2.762 2.555 -0.367; H 2.580 -0.754 0.751; H 3.619 0.566 0.231; H 1.965 0.511 2.808; H 3.000 1.851 2.306; H 3.718 0.285 2.690; C 0.639 -2.559 -2.632; C 1.182 -2.264 -1.240; N 0.193 -1.795 -0.296; C -0.787 -2.777 0.105; C -1.296 -2.543 1.515; H 0.216 -1.656 -3.078; H -0.146 -3.318 -2.600; H 1.431 -2.926 -3.289; H 1.658 -3.173 -0.843; H 1.971 -1.511 -1.321; H -1.648 -2.832 -0.581; H -0.312 -3.766 0.061; H -2.043 -3.291 1.790; H -0.473 -2.593 2.231; H -1.765 -1.560 1.607"}}, {"species": "Ga(NHEt)(NEt2)2", "name": "bis(diethylamido)(ethylamido)gallium", "formula": "C10H26GaN3", "spin": "singlet", "starts_relaxed": {"by the learned potential": 60, "by DFT, until clearly higher": 2}, "in_PBE0-D3(BJ)": {"bonds_to_the_centre": [{"ligand": "NHEt", "count": 1, "distances_Å": {"Ga–N": 1.812}, "bond_order": 0.98, "relaxed_force_constant_N_per_m": 362, "ligand's_intrinsic_charge_e": -0.3}, {"ligand": "NEt2", "count": 2, "distances_Å": {"Ga–N": 1.822}, "bond_order": 0.92, "relaxed_force_constant_N_per_m": 341, "ligand's_intrinsic_charge_e": -0.3}], "angles_degrees": {"N–Ga–N": [118, 119, 123]}, "centre's_charge_e": {"intrinsic": 0.91, "Bader": 1.66}, "dipole_moment_D": 0.37, "highest_filled_level_eV": -5.75, "orbital_gap_eV": 5.52, "zero_point_energy_kJ_per_mol": 946.0, "entropy_at_298_K_J_per_mol_K": 610, "strongest_harmonic_infrared_bands_[cm⁻¹,km/mol]": [[1171, 118], [1236, 148], [2983, 138], [3038, 132], [3112, 245]], "atoms_Å": "Ga 0.000 0.000 0.000; C 0.499 0.507 -3.845; C -0.315 -0.345 -2.884; N 0.372 -0.647 -1.651; H 0.765 1.462 -3.387; H -0.056 0.707 -4.766; H 1.429 0.001 -4.117; H -1.249 0.169 -2.640; H -0.612 -1.271 -3.394; H 1.192 -1.218 -1.781; C 3.090 -1.771 1.129; C 1.588 -2.002 1.238; N 0.798 -0.807 1.426; C 0.912 -0.165 2.718; C 1.711 1.130 2.718; H 3.619 -2.714 0.970; H 3.317 -1.102 0.295; H 3.487 -1.317 2.039; H 1.395 -2.700 2.066; H 1.237 -2.511 0.335; H -0.084 0.045 3.129; H 1.372 -0.876 3.415; H 2.729 0.967 2.358; H 1.762 1.561 3.722; H 1.239 1.867 2.064; C -2.630 0.308 1.882; C -1.945 1.571 1.397; N -1.217 1.355 0.166; C -1.136 2.506 -0.705; C -0.258 3.640 -0.190; H -3.148 0.481 2.828; H -1.907 -0.497 2.043; H -3.356 -0.038 1.144; H -2.709 2.337 1.208; H -1.314 1.976 2.205; H -0.761 2.185 -1.680; H -2.151 2.893 -0.881; H -0.605 4.001 0.780; H 0.776 3.304 -0.073; H -0.264 4.485 -0.883"}}, {"species": "C2H4", "name": "ethylene", "formula": "C2H4", "smiles": "C=C", "spin": "singlet"}], "run_times": ["search over shapes, conformers and spins, with the learned potential OrbMol-v2, 3 runs (6 to 46 atoms): 14 to 947 s each on 4 vCPUs (AMD EPYC).", "PBE0-D3(BJ) relaxations and vibrations, in the DFT code, 2 runs (40 to 46 atoms): 459 to 695 s each on 16 vCPUs (AMD EPYC).", "single points in four functionals, with PBE0's charges and bond orders, in the DFT code, 3 runs (40 to 46 atoms): 291 to 361 s each on 16 vCPUs (AMD EPYC).", "PBE0-D3(BJ) relaxations and vibrations, in the DFT code (6 atoms): 10 s on 4 vCPUs (AMD EPYC).", "single points in four functionals, with PBE0's charges and bond orders, in the DFT code (6 atoms): 17 s on 4 vCPUs (AMD EPYC).", "CCSD(T) in a triple-zeta basis, and MP2 in a quadruple-zeta one, in the DFT code, 3 runs (40 to 46 atoms): 94 to 212 s each on one H200.", "CCSD(T) in a triple-zeta basis, and MP2 in a quadruple-zeta one, in the DFT code (6 atoms): 5 s on 4 vCPUs (AMD EPYC).", "search for the saddle point, with the learned potential OrbMol-v2 (46 atoms): 2,860 s on 4 vCPUs (AMD EPYC).", "PBE0-D3(BJ) saddle search and vibrations, in the DFT code (46 atoms): 543 s on 16 vCPUs (AMD EPYC)."]}